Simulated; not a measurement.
{"series": "Ions by the loss of Me-amd from MCl2(Me-amd), in the gas", "what_changes": "the central atom, M", "about": "These values are gathered from the members' own records, and the series may have further members that aren't given here. A pair of members is compared in the methods that have both. The methods disagree on it if two put it in opposite orders, each by more than any stated margin, and it's otherwise too close to tell if one is within that margin. Signs are counted likewise. A percentage is null where the mean size is within the margin. Agreement between methods doesn't show that they're right.", "quantities": [{"quantity": "the threshold at 0 K of dissociative attachment, with the electron on what is lost, in eV", "methods_and_checks": ["A threshold is the least energy that an electron has to bring for the parts at rest, with no barrier or resonance calculated, and a negative one means that the step gives out energy. Single points in PySCF, in a triple-zeta basis with diffuse functions (quadruple zeta for CCSD(T)), on ωB97X-D3(BJ) structures, with a shared spin–orbit shift and, unless the value is vertical, zero-point energy. A member may never have been made. Each ion has the lowest form that any start reached. Other isomers weren't searched for, and may lie lower. Thresholds of attachment aren't checked against measurements."], "members": [{"member": "e⁻ + BCl2(Me-amd) → BCl2 + Me-amd⁻", "ωB97M-V": 3.73, "PBE0-D3(BJ)": 3.68, "r²SCAN-D4": 3.36, "B2GP-PLYP-D3(BJ)": 3.63, "CCSD(T)": 3.6}, {"member": "e⁻ + AlCl2(Me-amd) → AlCl2 + Me-amd⁻", "ωB97M-V": 3.69, "PBE0-D3(BJ)": 3.58, "r²SCAN-D4": 3.48, "B2GP-PLYP-D3(BJ)": 3.67, "CCSD(T)": 3.64}, {"member": "e⁻ + GaCl2(Me-amd) → GaCl2 + Me-amd⁻", "ωB97M-V": 2.43, "PBE0-D3(BJ)": 2.43, "r²SCAN-D4": 2.34, "B2GP-PLYP-D3(BJ)": 2.57}, {"member": "e⁻ + InCl2(Me-amd) → InCl2 + Me-amd⁻", "ωB97M-V": 1.84, "PBE0-D3(BJ)": 1.78, "r²SCAN-D4": 1.69, "B2GP-PLYP-D3(BJ)": 1.9}], "agreement": {"margin": 0.05, "all methods": {"on_each_member's_sign": {"agree": 4, "disagree": 0}, "on_each_pair's_order": {"agree": 5, "disagree": 1}}, "PBE0-D3(BJ) against ωB97M-V": {"on_each_member's_sign": {"agree": 4, "disagree": 0}, "on_each_pair's_order": {"agree": 5, "disagree": 0, "too_close_to_tell": 1}, "mean_difference": -0.055, "mean_absolute_difference_as_percent_of_the_mean_size": 1.9, "mean_absolute_difference_in_changes_between_members_as_percent_of_their_mean_size": 4.9}, "r²SCAN-D4 against ωB97M-V": {"on_each_member's_sign": {"agree": 4, "disagree": 0}, "on_each_pair's_order": {"agree": 5, "disagree": 0, "too_close_to_tell": 1}, "mean_difference": -0.205, "mean_absolute_difference_as_percent_of_the_mean_size": 7.0, "mean_absolute_difference_in_changes_between_members_as_percent_of_their_mean_size": 13.0}, "B2GP-PLYP-D3(BJ) against ωB97M-V": {"on_each_member's_sign": {"agree": 4, "disagree": 0}, "on_each_pair's_order": {"agree": 5, "disagree": 0, "too_close_to_tell": 1}, "mean_difference": 0.02, "mean_absolute_difference_as_percent_of_the_mean_size": 2.7, "mean_absolute_difference_in_changes_between_members_as_percent_of_their_mean_size": 11.5}, "CCSD(T) against ωB97M-V": {"on_each_member's_sign": {"agree": 2, "disagree": 0}, "on_each_pair's_order": {"agree": 0, "disagree": 0, "too_close_to_tell": 1}, "mean_difference": -0.09, "mean_absolute_difference_as_percent_of_the_mean_size": 2.4, "mean_absolute_difference_in_changes_between_members_as_percent_of_their_mean_size": null}}}, {"quantity": "the threshold at 0 K of dissociative ionisation, in eV", "methods_and_checks": ["A threshold is the least energy that an electron has to bring for the parts at rest, with no barrier or resonance calculated, and a negative one means that the step gives out energy. Single points in PySCF, in a triple-zeta basis with diffuse functions (quadruple zeta for CCSD(T)), on ωB97X-D3(BJ) structures, with a shared spin–orbit shift and, unless the value is vertical, zero-point energy. A member may never have been made. Each ion has the lowest form that any start reached. Other isomers weren't searched for, and may lie lower. The check that follows covers only the members that are marked as within it. On 16 measured thresholds of dissociative ionisation (of halomethanes, three hydrides and three carbonyls), ωB97M-V is off by a mean of 0.25 eV (2.1%), which passes the limit of 3% that was set beforehand, as do its trends."], "members": [{"member": "e⁻ + BCl2(Me-amd) → BCl2⁺ + Me-amd + 2 e⁻", "ωB97M-V": 12.61, "PBE0-D3(BJ)": 12.69, "r²SCAN-D4": 12.41, "B2GP-PLYP-D3(BJ)": 12.71, "CCSD(T)": 12.69}, {"member": "e⁻ + AlCl2(Me-amd) → AlCl2⁺ + Me-amd + 2 e⁻", "ωB97M-V": 13.11, "PBE0-D3(BJ)": 13.09, "r²SCAN-D4": 13.01, "B2GP-PLYP-D3(BJ)": 13.26, "CCSD(T)": 13.21}, {"member": "e⁻ + GaCl2(Me-amd) → GaCl2⁺ + Me-amd + 2 e⁻", "ωB97M-V": 12.23, "PBE0-D3(BJ)": 12.18, "r²SCAN-D4": 12.17, "B2GP-PLYP-D3(BJ)": 12.45}, {"member": "e⁻ + InCl2(Me-amd) → InCl2⁺ + Me-amd + 2 e⁻", "ωB97M-V": 11.62, "PBE0-D3(BJ)": 11.49, "r²SCAN-D4": 11.5, "B2GP-PLYP-D3(BJ)": 11.8}], "agreement": {"margin": 0.05, "all methods": {"on_each_member's_sign": {"agree": 4, "disagree": 0}, "on_each_pair's_order": {"agree": 6, "disagree": 0}}, "PBE0-D3(BJ) against ωB97M-V": {"on_each_member's_sign": {"agree": 4, "disagree": 0}, "on_each_pair's_order": {"agree": 6, "disagree": 0}, "mean_difference": -0.03, "mean_absolute_difference_as_percent_of_the_mean_size": 0.6, "mean_absolute_difference_in_changes_between_members_as_percent_of_their_mean_size": 13.6}, "r²SCAN-D4 against ωB97M-V": {"on_each_member's_sign": {"agree": 4, "disagree": 0}, "on_each_pair's_order": {"agree": 6, "disagree": 0}, "mean_difference": -0.12, "mean_absolute_difference_as_percent_of_the_mean_size": 1.0, "mean_absolute_difference_in_changes_between_members_as_percent_of_their_mean_size": 9.1}, "B2GP-PLYP-D3(BJ) against ωB97M-V": {"on_each_member's_sign": {"agree": 4, "disagree": 0}, "on_each_pair's_order": {"agree": 6, "disagree": 0}, "mean_difference": 0.163, "mean_absolute_difference_as_percent_of_the_mean_size": 1.3, "mean_absolute_difference_in_changes_between_members_as_percent_of_their_mean_size": 8.0}, "CCSD(T) against ωB97M-V": {"on_each_member's_sign": {"agree": 2, "disagree": 0}, "on_each_pair's_order": {"agree": 1, "disagree": 0}, "mean_difference": 0.09, "mean_absolute_difference_as_percent_of_the_mean_size": 0.7, "mean_absolute_difference_in_changes_between_members_as_percent_of_their_mean_size": 4.0}}}, {"quantity": "the threshold at 0 K of dissociative attachment, with the electron on what remains, in eV", "methods_and_checks": ["A threshold is the least energy that an electron has to bring for the parts at rest, with no barrier or resonance calculated, and a negative one means that the step gives out energy. Single points in PySCF, in a triple-zeta basis with diffuse functions (quadruple zeta for CCSD(T)), on ωB97X-D3(BJ) structures, with a shared spin–orbit shift and, unless the value is vertical, zero-point energy. A member may never have been made. Each ion has the lowest form that any start reached. Other isomers weren't searched for, and may lie lower. Thresholds of attachment aren't checked against measurements."], "members": [{"member": "e⁻ + BCl2(Me-amd) → BCl2⁻ + Me-amd", "ωB97M-V": 3.98, "PBE0-D3(BJ)": 4.08, "r²SCAN-D4": 3.84, "B2GP-PLYP-D3(BJ)": 4.18, "CCSD(T)": 3.92}, {"member": "e⁻ + AlCl2(Me-amd) → AlCl2⁻ + Me-amd", "ωB97M-V": 2.95, "PBE0-D3(BJ)": 2.92, "r²SCAN-D4": 2.96, "B2GP-PLYP-D3(BJ)": 3.2, "CCSD(T)": 3.04}, {"member": "e⁻ + GaCl2(Me-amd) → GaCl2⁻ + Me-amd", "ωB97M-V": 1.0, "PBE0-D3(BJ)": 1.03, "r²SCAN-D4": 0.96, "B2GP-PLYP-D3(BJ)": 1.31}, {"member": "e⁻ + InCl2(Me-amd) → InCl2⁻ + Me-amd", "ωB97M-V": 0.22, "PBE0-D3(BJ)": 0.14, "r²SCAN-D4": 0.06, "B2GP-PLYP-D3(BJ)": 0.33}], "agreement": {"margin": 0.05, "all methods": {"on_each_member's_sign": {"agree": 4, "disagree": 0}, "on_each_pair's_order": {"agree": 6, "disagree": 0}}, "PBE0-D3(BJ) against ωB97M-V": {"on_each_member's_sign": {"agree": 4, "disagree": 0}, "on_each_pair's_order": {"agree": 6, "disagree": 0}, "mean_difference": 0.005, "mean_absolute_difference_as_percent_of_the_mean_size": 2.9, "mean_absolute_difference_in_changes_between_members_as_percent_of_their_mean_size": 4.5}, "r²SCAN-D4 against ωB97M-V": {"on_each_member's_sign": {"agree": 4, "disagree": 0}, "on_each_pair's_order": {"agree": 6, "disagree": 0}, "mean_difference": -0.0825, "mean_absolute_difference_as_percent_of_the_mean_size": 4.3, "mean_absolute_difference_in_changes_between_members_as_percent_of_their_mean_size": 4.6}, "B2GP-PLYP-D3(BJ) against ωB97M-V": {"on_each_member's_sign": {"agree": 4, "disagree": 0}, "on_each_pair's_order": {"agree": 6, "disagree": 0}, "mean_difference": 0.217, "mean_absolute_difference_as_percent_of_the_mean_size": 10.7, "mean_absolute_difference_in_changes_between_members_as_percent_of_their_mean_size": 4.9}, "CCSD(T) against ωB97M-V": {"on_each_member's_sign": {"agree": 2, "disagree": 0}, "on_each_pair's_order": {"agree": 1, "disagree": 0}, "mean_difference": 0.015, "mean_absolute_difference_as_percent_of_the_mean_size": 2.2, "mean_absolute_difference_in_changes_between_members_as_percent_of_their_mean_size": 14.6}}}]}